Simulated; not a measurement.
{"formula": "ZnSe", "space_group": "R3m", "property": "lattice thermal conductivity", "of": {"temperature_K": 300}, "method": {"name": "the phonons' Boltzmann equation with three-phonon, four-phonon and isotope scattering, and wave-like tunnelling between branches, on forces from r²SCAN", "program": "The DFT code, phono3py 4.13 and FourPhonon 1.3, with our own scripts for the force constants", "known_error": "In our test of r²SCAN near 300 K on 44 crystals that are bonded in three dimensions, it lay typically 13% above single crystals' measured values and 50% above polycrystals', and one in ten was off by a factor of 2."}, "notes": ["The conductivity is a mean over directions, for the perfect lattice as it is at 0 K, whether or not that survives to this temperature.", "The force constants were fitted to the forces in 142 randomly displaced supercells, with Born charges found by perturbation theory with r²SCAN.", "The strongest bonds set the cubic forces' share, which says little of a loosely held atom.", "The carriers' medians are weighted by the heat that each mode carries, and that of the free path needn't be the product of the other two. These medians follow whichever modes still carry the heat, so more scattering can raise them.", "Branches are counted from the lowest at each wavevector.", "The phonons' mesh has 867 wavevectors, and a listed mode's share of the heat is that of all its equivalent wavevectors together. The modes nearest Γ also stand for the longer waves that the mesh misses, so their shares, and those of the lowest frequencies, depend on the mesh. The four-phonon rates are sampled at random, so the lifetime and share of a mode that is scattered mostly that way can be far off.", "Tunnelling between branches is in the conductivity, and is left out of the shares of the heat and of the medians.", "An element's sites are numbered in the order in which the structure lists them.", "Wavevectors q are in the reciprocal axes of the conventional cell.", "The remaining notes are on the crystal's structure and ground state.", "The gap in r²SCAN is typically 20 to 30% too narrow, by our tests."], "values": {"conductivity_W_per_m_K": 15, "conductivity_by_axis_W_per_m_K": {"a": 16, "b": 16, "c": 14}, "isotopically_pure_conductivity_W_per_m_K": 16, "conductivity_in_100_nm_grains_W_per_m_K": 7.1, "conductivity_by_axis_within_one_100_nm_grain_W_per_m_K": {"a": 7.5, "b": 7.5, "c": 6.3}, "frequency_below_which_heat_is_carried_in_100_nm_grains_cm-1": {"50%": 67, "90%": 126}, "percent_of_heat_by_the_lowest_three_branches_in_100_nm_grains": 31, "lattice_thermal_diffusivity_mm2_per_s": 8.8, "isochoric_heat_capacity_MJ_per_m3_K": 1.73, "heat_carriers": {"median_free_path_nm": 120, "median_speed_km_per_s": 2.2, "median_lifetime_ps": 44, "percent_of_heat_capacity_that_carries_half_the_heat": 1.4}, "frequency_below_which_heat_is_carried_cm-1": {"50%": 46, "90%": 101}, "percent_of_heat_by_frequency_cm-1": {"0 to 20": 9, "20 to 40": 36, "40 to 60": 19, "60 to 80": 17, "80 to 100": 8, "100 to 120": 5, "120 to 140": 1, "over 140": 4}, "percent_of_heat_by_branch": {"1": 18, "2": 17, "3": 14, "4": 6, "5": 12, "6": 3, "7 to 30": 32}, "modes_that_carry_the_most_heat": [{"branch": 3, "at": "q = (1/17, 0, 0)", "equivalent_wavevectors": 6, "frequency_cm-1": 26, "speed_km_per_s": 4.5, "lifetime_ps": 250, "percent_of_heat": 6.7}, {"branch": 5, "at": "q = (0, 1/17, 1)", "equivalent_wavevectors": 6, "frequency_cm-1": 38, "speed_km_per_s": 4.3, "lifetime_ps": 110, "percent_of_heat": 2.9}, {"branch": 5, "at": "q = (1/17, 0, 1)", "equivalent_wavevectors": 6, "frequency_cm-1": 39, "speed_km_per_s": 4.3, "lifetime_ps": 100, "percent_of_heat": 2.7}, {"branch": 1, "at": "q = (1/17, 0, 0)", "equivalent_wavevectors": 6, "frequency_cm-1": 12, "speed_km_per_s": 2.2, "lifetime_ps": 420, "percent_of_heat": 2.7}, {"branch": 2, "at": "q = (1/17, 0, 0)", "equivalent_wavevectors": 6, "frequency_cm-1": 13, "speed_km_per_s": 2.2, "lifetime_ps": 320, "percent_of_heat": 2.2}, {"branch": 5, "at": "q = (0, 0, 1)", "equivalent_wavevectors": 2, "frequency_cm-1": 33, "speed_km_per_s": 4.8, "lifetime_ps": 120, "percent_of_heat": 1.9}, {"branch": 1, "at": "q = (1/17, 1/17, 1)", "equivalent_wavevectors": 12, "frequency_cm-1": 27, "speed_km_per_s": 2.3, "lifetime_ps": 140, "percent_of_heat": 1.7}, {"branch": 2, "at": "q = (1/17, 1/17, 1)", "equivalent_wavevectors": 12, "frequency_cm-1": 29, "speed_km_per_s": 2.5, "lifetime_ps": 120, "percent_of_heat": 1.7}], "heat_capacity_weighted_anharmonic_linewidth_percent_of_frequency": 0.92, "cubic_forces_at_classical_thermal_displacements_percent_of_harmonic": 22, "four_phonon_percent_of_heat_carrying_phonons_scattering": 16, "tunnelling_percent_of_conductivity": 2}, "measured": ["Measured on ZnSe (cubic, F-43m): thermal conductivity 18 W/(m K) (single crystal).", "Measured on ZnSe (F-43m): thermal conductivity 0.19 W/(cm K) (300 K, lattice part).", "Measured on ZnSe (F-43m): thermal conductivity 18 W/(m K) (polycrystal, CVD).", "Measured on ZnSe (sphalerite, F-43m): thermal conductivity 19 W/(m K).", "Measured on ZnSe (F-43m): thermal conductivity 18 W/(m K) (300 K, CVD material).", "Measured on ZnSe (F-43m): thermal conductivity 19 W/(m K) (300 K)."], "structure": {"cell": {"a": 4.001, "c": 49.239}, "sites": [["Zn", "3a", 0, 0, 0], ["Zn", "3a", 0, 0, 0.1334], ["Zn", "3a", 0, 0, 0.2668], ["Zn", "3a", 0, 0, 0.4001], ["Zn", "3a", 0, 0, 0.5335], ["Se", "3a", 0, 0, 0.0499], ["Se", "3a", 0, 0, 0.1833], ["Se", "3a", 0, 0, 0.3166], ["Se", "3a", 0, 0, 0.45], ["Se", "3a", 0, 0, 0.5834]], "relaxed_in": "r²SCAN", "starting_structure": "a calculated one from the Alexandria database"}, "ground_state": {"method": "r²SCAN", "program": "dft", "energy_above_hull_meV_per_atom": 0, "magnetic_order": "none"}, "notes_on_the_results": {"notes": ["The conductivity would be 22% higher without four-phonon scattering, and 3% lower in the relaxation-time approximation.", "Our own correction for the longest sound waves, which phono3py's mesh samples poorly, gives 11% of the conductivity.", "The grains' walls are taken to scatter every phonon. The conductivity in grains includes 0.26 W/(m K) of tunnelling, which was calculated again with the walls' scattering added to the modes' widths. The values by axis within one grain include tunnelling.", "By the fitted force constants, the lowest optical mode at Γ is 38 cm⁻¹, moving the atoms mostly perpendicular to c, with 53% of its kinetic energy on Se (20% on Se4 and 17% on Se3) and 47% on Zn (18% on Zn2 and 15% on Zn1); and the lowest mode of the waves that double the cell, at q = (0, 0, 3/2), is 21 cm⁻¹, moving the atoms mostly perpendicular to c, with 54% of its kinetic energy on Se (22% on Se4 and 14% on Se1) and 46% on Zn (18% on Zn2 and 13% on Zn4). Under 40 cm⁻¹ the fit can be off by tens of cm⁻¹, and can hide a weak instability. A mode can be low because its atoms are heavy, so these shares needn't show which atom is held most loosely.", "A separate calculation of its harmonic spectrum, by frozen waves, found no imaginary mode at its own wavevectors."]}, "run_times": {"this_property": ["Drawing of randomly displaced supercells: 1 s on 4 vCPUs (Intel Xeon).", "r²SCAN single point, 114 runs: from 26 s (30 atoms, 9 k-points) to 47 s (50 atoms, 4 k-points) on 4 vCPUs (Intel Xeon), summing to 71 min.", "r²SCAN single point, 32 runs: from 6 s (50 atoms, 6 k-points) to 49 s (50 atoms, 24 k-points) on 16 vCPUs, summing to 10 min.", "r²SCAN DFPT permittivity and Born charges with their ground state (10 atoms, 100 k-points, further k-points of its own for the field's response): 45 s on 16 vCPUs (Intel Xeon).", "phono3py and FourPhonon, phonon Boltzmann transport with three-phonon scattering and randomly sampled four-phonon processes, after a fit of force constants to given forces (10 atoms, 867 three-phonon q-points): 3.9 min on 16 vCPUs (AMD EPYC).", "Together these used 8.6 vCPU-hours."]}}